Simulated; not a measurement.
{"formula": "VRhIr", "space_group": "Cmcm", "property": "orbital make-up of the electronic states", "method": {"name": "r²SCAN, with Löwdin's projections of the states", "program": "our DFT code", "known_error": "In our tests on 61 crystals, our DFT code and VASP agreed within 0.05 eV on a centre and 1 point on a share nine times in ten, but another choice of orbitals often changes a share by 10 to 60% of itself, and typically moves a centre by 0.1 eV, or by 0.3 for an early metal's d and 0.7 for a metal's p."}, "notes": ["Our DFT code projects the states on free atoms' orbitals, made orthogonal by Löwdin's method, and our own script averages over energy, so counts and shares are approximate.", "A shell's centre is the mean energy of the middle 80% of its filled states, over all its element's atoms, and its marks are the means around their 10% and 90% points. Its count includes its share of the bonds, so a formally empty shell has one too.", "Energies are from the Fermi level, and states are counted down to −12 eV, or −17 for V 3d. A shell may have gaps between its marks, so its centre is a mean and needn't be a level. Weight in a distant band can pull a mark far out, and the centre too.", "Densities of states are of both spins, and are converged to about 5%, except beside narrow peaks and in dips. Those at the Fermi level are averaged over about 0.1 eV, so beside a steep edge they take in its tail.", "The rest of the states lies in shells that aren't named, such as most elements' outer s, or in no orbital, as between the atoms. Most metals' empty p shells aren't projected on, so their neighbours' counts and shares take in part of that weight.", "These states are calculated without spin–orbit coupling, which would split Ir 5d."], "values": {"filled_shells": {"V 3d": {"electrons_per_atom": 3.8, "centre_eV": -2.03, "lower_mark_eV": -5.2, "upper_mark_eV": -0.3}, "Rh 4d": {"electrons_per_atom": 8.2, "centre_eV": -3.11, "lower_mark_eV": -5.4, "upper_mark_eV": -0.8}, "Ir 5d": {"electrons_per_atom": 7.9, "centre_eV": -3.52, "lower_mark_eV": -5.7, "upper_mark_eV": -1.0}}, "states_at_the_fermi_level_per_eV_per_atom": 0.97, "mean_states_per_eV_per_atom_in_ranges_from_the_fermi_level": {"−1.5 to 0 eV": 1.19, "−0.3 to 0 eV": 1.08, "0 to 0.3 eV": 0.9, "0 to 1.5 eV": 0.82}, "shares_at_the_fermi_level_percent": {"V 3d": 38, "Rh 4d": 30, "Ir 5d": 23, "the rest": 9}, "states_at_the_fermi_level_per_eV_per_atom_of_its_element": {"V 3d": 1.1, "Rh 4d": 0.87, "Ir 5d": 0.66}}, "structure": {"cell": {"a": 2.74, "b": 13.879, "c": 4.295}, "sites": [["V", "4c", 0, 0.1088, 0.25], ["Rh", "4c", 0, 0.7725, 0.25], ["Ir", "4c", 0, 0.4411, 0.25]], "relaxed_in": "r²SCAN", "starting_structure": "a calculated one from the Alexandria database"}, "ground_state": {"method": "r²SCAN", "program": "our DFT code", "energy_above_hull_meV_per_atom": 79, "magnetic_order": "none"}, "notes_on_the_results": {"notes": ["Within 1.5 eV of the Fermi level the density of states, per eV and atom and averaged over about 0.1 eV, is highest (1.33) at −0.95 eV. Within 1.5 eV of the Fermi level it is lowest (0.64) at +0.75 eV."]}, "run_times": {"this_property": ["Our DFT code, r²SCAN single point with density of states (6 atoms, 1,352 k-points, 8,640-point k-mesh for the density of states): 53 s on 16 vCPUs (Intel Xeon)."]}}